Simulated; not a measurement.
{"formula": "Y3Ag3TeS8", "space_group": "R-3m", "property": "elastic stiffness", "method": {"name": "r²SCAN, from the stresses under strains of about 1% with the atoms relaxed, at 0 K", "program": "dft", "known_error": "In our tests of r²SCAN on semiconductors and insulators without moments, the bulk modulus was typically 6% from the measured one (167 crystals), and the shear modulus 4%, mostly too high (57)."}, "notes": ["The constants are the independent ones, in Voigt's notation, with x along a and y in the plane of a and b.", "The first three moduli are a polycrystal's, as Hill's means of Reuss's and Voigt's bounds, and they give the sound speeds and the Debye temperature. The hydrostatic bulk modulus is a single crystal's, in the limit of zero pressure. The minimum conductivity is Cahill's estimate of what vibrations alone would carry in the same solid fully disordered, at high temperature, and isn't the crystal's.", "An elastically stable crystal can still have unstable vibrations.", "The values leave out spin–orbit coupling.", "The remaining notes are on the crystal's structure and ground state.", "r²SCAN puts Cu's and Ag's filled d levels too high, so such a compound's gap is typically 0.6 to 1.1 eV too narrow, and can close."], "caution": "Some of these results are doubtful; see the notes after them.", "values": {"bulk_modulus_GPa": 59.8, "shear_modulus_GPa": 17.2, "young_modulus_GPa": 47.1, "poisson_ratio": 0.37, "elastically_stable": true, "elastic_constants_GPa": {"C11": 119, "C12": 45.3, "C13": 40.1, "C33": 69.5, "C44": 6.5, "C14": 1.8}, "density_g_per_cm3": 4.73, "hydrostatic_bulk_modulus_GPa": 57.4, "bulk_modulus_bounds_GPa": [57.4, 62.1], "shear_modulus_bounds_GPa": [12.2, 22.2], "universal_anisotropy_index": 4.2, "bulk_over_shear_modulus": 3.48, "young_moduli_along_x_y_z_GPa": [90.3, 90.3, 50.0], "linear_compressibilities_along_x_y_z_per_TPa": [3.58, 3.58, 10.3], "longitudinal_sound_speed_km_per_s": 4.18, "transverse_sound_speed_km_per_s": 1.91, "mean_sound_speed_km_per_s": 2.15, "debye_temperature_K": 226, "minimum_lattice_thermal_conductivity_W_per_m_K": 0.55}, "structure": {"cell": {"a": 7.95, "c": 18.737}, "sites": [["Ag", "9d", 0.5, 0, 0.5], ["Y", "9e", 0.5, 0, 0], ["Te", "3a", 0, 0, 0], ["S", "6c", 0, 0, 0.2542], ["S", "18h", 0.1614, 0.8386, 0.0786]], "relaxed_in": "r²SCAN", "starting_structure": "a calculated one from the Alexandria database"}, "ground_state": {"method": "r²SCAN", "program": "dft", "energy_above_hull_meV_per_atom": 51, "magnetic_order": "none"}, "notes_on_the_results": {"notes": ["The crystal is so anisotropic that its polycrystal's shear modulus, and what follows from that, is only a rough guide."]}, "run_times": {"this_property": ["r²SCAN relaxation in a fixed cell for the elastic constants, 5 runs (15 atoms, 4×4×4 k-mesh): from 12 s to 13 s (both of those: 3 steps) on 16 vCPUs (AMD EPYC), summing to 61 s."]}}